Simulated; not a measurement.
{"material": "amorphous C₅₉H₂₀Si₁₁O₁₀ at 2.711 g/cm³", "family": "covalent amorphous films", "design": {"base": "C", "second": "H", "second_percent": 20, "third": "O", "third_percent": 10, "fourth": "Si", "fourth_percent": 11, "packing": 99}, "nominal_atomic_percent": {"C": 59.0, "H": 20.0, "O": 10.0, "Si": 11.0}, "method": "One cell of this glass, which learned potentials quenched from the melt and DFT then relaxed. One cell's values scatter about the glass's. Springs hindered gas molecules from forming while it was hot, and where there is Si they also hinder any O from bonding to C or H. The density is an input. So fast a quench leaves far more dangling bonds than a real film has, and the composition may really crystallise or unmix. VASP then calculated the cells in r²SCAN+rVV10 at one k-point, without spin. A learned potential proposes how the ions follow a strain or a field, and directions in which it slides are pinned. That can leave one cell's modulus a fifth too high. The moduli are Voigt's averages, an upper bound. Neighbours are counted within 0.4 Å of the sum of their covalent radii but not across four-membered rings, and their means are over the atoms other than hydrogen. The mean bond length averages each kind of bond's median, and leaves out bonds to hydrogen. The formation energy is from the elements' crystals and molecules, with no correction. The electrons' responses are plain r²SCAN's. The spectrum is of independent electrons on a finer mesh, with the empty bands raised by HSE06's shift. The index is at 633 nm, from ε∞ in a finite field, with that spectrum's dispersion.", "check_against_measurements": {"summary": "Against measurements on deposited films, at their measured densities, this method's mean error, and its root-mean-square error in a change, were: Young's modulus 15% high and 31% (9 cases, and 4 with no value); index 31% high and 76% (10 cases, and 7 with no value); dielectric constant κ 4% low and 23% (13 cases, and 1 with no value). Over amorphous materials of all sorts, they were 1% high and 2% for 50 bond lengths, and 1% high and 13% for 53 coordination numbers. The index did no better than predicting no change. No formation energy or thermal conductivity was compared.", "properties": {"Young's modulus": {"bar": "missed, with an error in a change of 31%, against a bar of 22% and 143% for predicting no change", "least_change_taken_as_resolved": "37%"}, "dielectric constant κ": {"bar": "missed, with an error in a change of 23%, against a bar of 15% and 40% for predicting no change", "least_change_taken_as_resolved": "27%"}, "mean bond length": {"bar": "missed, with an error in a change of 2.7% among films, against a bar of 2% and 22% for predicting no change", "least_change_taken_as_resolved": "4%"}, "mean coordination number": {"bar": "missed, with an error in a change of 13% (15% among films), against a bar of 10% and 69% for predicting no change", "least_change_taken_as_resolved": "17%"}}, "failed": {"refractive index": "an error in a change of 76%, against a bar of 3.5% and 18% for predicting no change"}}, "atoms_in_the_cell": {"C": 67, "H": 22, "O": 11, "Si": 13}, "density_g_per_cm3": 2.711, "youngs_modulus_gpa": 260.696, "mean_coordination": 3.418, "mean_bond_length_angstrom": 1.586, "formation_energy_ev_per_atom": -0.063, "pressure_gpa": 13.778, "bulk_modulus_gpa": 172.613, "shear_modulus_gpa": 104.421, "hse06_gap_between_levels_at_gamma_ev": 0.581, "failures": ["It gave no response to a field. Its ε∞ was very uneven or far too large, as a level in the gap can make it, and is left out."], "structure_from_the_learned_potential": {"cubic_cell_side_angstrom": 9.428, "positions_angstrom": {"C": [[8.147, 1.329, 9.254], [1.761, 8.171, 8.375], [8.38, 3.407, 5.544], [0.415, 9.34, 3.195], [0.536, 2.081, 3.818], [7.0, 8.03, 2.637], [0.174, 7.852, 0.864], [8.743, 5.278, 7.047], [6.966, 6.667, 0.215], [3.941, 6.102, 1.7], [7.465, 8.965, 6.897], [6.52, 5.061, 5.982], [0.988, 7.977, 3.152], [4.564, 2.382, 3.818], [6.263, 2.138, 6.699], [7.22, 0.198, 9.264], [8.52, 1.943, 0.959], [2.674, 0.979, 3.045], [0.16, 3.944, 5.228], [5.443, 1.117, 7.456], [7.076, 8.275, 5.626], [2.826, 6.552, 2.602], [7.938, 6.575, 6.914], [3.017, 8.787, 8.035], [3.309, 9.283, 6.812], [1.409, 8.253, 0.362], [4.836, 0.16, 5.196], [7.254, 9.28, 3.193], [4.781, 7.295, 1.236], [8.02, 7.083, 2.551], [2.663, 8.906, 5.599], [2.625, 3.297, 2.502], [9.343, 6.449, 4.886], [8.426, 7.94, 7.521], [7.662, 4.152, 6.549], [6.021, 0.687, 3.174], [6.521, 1.898, 5.325], [3.369, 2.152, 3.088], [5.093, 3.625, 3.795], [1.085, 7.335, 4.56], [1.936, 4.075, 3.565], [5.691, 8.264, 5.317], [5.707, 7.269, 0.077], [8.665, 1.628, 4.062], [1.278, 8.474, 5.51], [8.509, 0.335, 3.523], [5.378, 8.228, 8.44], [7.796, 2.315, 4.904], [6.954, 3.114, 7.337], [9.375, 7.488, 2.182], [3.409, 9.116, 3.195], [7.858, 6.931, 5.412], [6.883, 5.914, 4.786], [2.495, 8.305, 1.184], [0.954, 3.311, 4.294], [2.432, 8.028, 2.585], [4.125, 8.896, 8.96], [3.563, 9.092, 4.627], [6.476, 6.064, 7.08], [0.315, 5.297, 5.86], [4.896, 9.214, 2.607], [4.5, 0.501, 6.544], [3.762, 8.231, 0.719], [5.502, 1.287, 4.443], [1.265, 1.01, 3.174], [6.407, 9.351, 7.986], [5.517, 7.838, 2.512]], "H": [[1.344, 5.499, 6.169], [3.482, 5.665, 0.819], [1.922, 6.105, 2.195], [4.758, 0.169, 1.608], [8.42, 1.729, 8.294], [7.024, 6.188, 1.167], [7.973, 0.487, 6.689], [0.748, 9.326, 5.047], [6.296, 5.485, 7.968], [3.25, 3.93, 1.881], [1.863, 2.908, 1.822], [5.99, 3.715, 4.376], [6.932, 3.146, 8.386], [9.17, 5.926, 3.955], [1.83, 7.09, 8.159], [1.366, 4.891, 3.132], [2.701, 4.536, 4.289], [7.349, 5.929, 8.963], [6.566, 0.27, 0.699], [8.22, 1.423, 1.852], [6.197, 1.499, 2.468], [5.597, 4.505, 5.901]], "O": [[2.792, 1.904, 8.866], [0.88, 0.996, 7.128], [5.087, 2.144, 0.666], [4.512, 4.243, 8.703], [9.372, 4.849, 0.552], [1.973, 5.246, 8.501], [8.244, 4.175, 2.713], [2.758, 3.391, 6.858], [0.535, 3.159, 8.163], [3.797, 6.058, 6.984], [6.975, 4.008, 0.411]], "Si": [[5.302, 6.866, 4.186], [5.06, 7.171, 6.906], [1.761, 2.262, 7.653], [5.133, 4.864, 2.459], [4.323, 1.343, 8.922], [5.388, 3.745, 0.581], [0.425, 4.73, 8.451], [7.296, 5.459, 3.083], [3.305, 4.692, 7.727], [2.933, 6.408, 4.428], [8.137, 8.016, 9.308], [8.384, 3.716, 1.174], [0.6, 8.759, 7.146]]}}, "structure_relaxed_by_dft": {"cubic_cell_side_angstrom": 9.428, "positions_angstrom": {"C": [[8.214, 1.344, 9.267], [1.806, 8.022, 8.346], [8.36, 3.425, 5.562], [0.396, 9.31, 3.214], [0.55, 2.06, 3.832], [7.028, 7.985, 2.827], [0.221, 7.875, 0.842], [8.693, 5.321, 7.031], [6.999, 6.649, 0.201], [3.99, 6.128, 1.647], [7.474, 9.052, 6.793], [6.476, 5.095, 5.953], [1.051, 7.978, 3.175], [4.558, 2.416, 3.768], [6.214, 2.238, 6.743], [7.276, 0.225, 9.228], [8.625, 1.888, 1.001], [2.667, 0.995, 3.021], [0.129, 3.958, 5.223], [5.442, 1.164, 7.482], [7.053, 8.405, 5.378], [2.84, 6.543, 2.532], [7.868, 6.636, 6.862], [3.146, 8.502, 7.926], [3.279, 9.346, 6.819], [1.466, 8.221, 0.33], [4.772, 0.24, 5.226], [7.23, 9.085, 3.824], [4.842, 7.343, 1.267], [8.062, 7.132, 2.54], [2.631, 8.975, 5.592], [2.578, 3.331, 2.472], [9.316, 6.457, 4.85], [8.375, 7.971, 7.44], [7.624, 4.211, 6.541], [6.086, 0.613, 3.367], [6.467, 1.986, 5.357], [3.345, 2.183, 3.068], [5.073, 3.676, 3.744], [1.122, 7.299, 4.562], [1.85, 4.103, 3.517], [5.522, 8.256, 5.443], [5.777, 7.345, 0.095], [8.675, 1.587, 4.149], [1.292, 8.422, 5.526], [8.56, 0.272, 3.738], [5.46, 8.307, 8.517], [7.767, 2.323, 4.939], [6.921, 3.194, 7.371], [9.418, 7.611, 2.203], [3.439, 9.136, 3.204], [7.828, 6.956, 5.359], [6.835, 5.931, 4.75], [2.538, 8.363, 1.176], [0.928, 3.324, 4.267], [2.477, 8.044, 2.58], [4.17, 8.902, 8.956], [3.529, 9.169, 4.636], [6.379, 6.114, 7.045], [0.276, 5.32, 5.846], [4.958, 9.223, 2.679], [4.411, 0.632, 6.571], [3.814, 8.282, 0.732], [5.466, 1.346, 4.478], [1.253, 1.023, 3.143], [6.426, 9.413, 7.93], [5.551, 7.834, 2.568]], "H": [[1.302, 5.53, 6.165], [3.559, 5.711, 0.736], [1.94, 6.129, 2.064], [4.899, 0.237, 1.696], [8.47, 1.789, 8.324], [7.048, 6.097, 1.107], [8.017, 0.559, 6.627], [0.663, 9.238, 5.135], [6.228, 5.495, 7.918], [3.192, 3.966, 1.835], [1.828, 2.921, 1.783], [5.967, 3.763, 4.335], [7.027, 3.17, 8.415], [9.163, 5.929, 3.911], [1.742, 6.944, 8.179], [1.32, 4.963, 3.115], [2.637, 4.578, 4.317], [7.33, 5.971, 8.866], [6.608, 0.301, 0.66], [8.308, 1.353, 1.891], [6.511, 1.287, 2.618], [5.574, 4.507, 5.86]], "O": [[2.74, 1.846, 8.905], [0.854, 0.911, 7.19], [5.069, 2.103, 0.699], [4.501, 4.188, 8.662], [9.383, 4.808, 0.545], [2.001, 5.145, 8.482], [8.238, 4.16, 2.723], [2.73, 3.28, 6.818], [0.514, 3.137, 8.103], [3.768, 5.874, 6.765], [6.99, 3.943, 0.468]], "Si": [[5.227, 6.895, 4.237], [4.869, 7.215, 6.986], [1.743, 2.19, 7.655], [5.147, 4.859, 2.379], [4.291, 1.326, 8.934], [5.386, 3.691, 0.536], [0.418, 4.709, 8.428], [7.292, 5.457, 3.045], [3.296, 4.59, 7.646], [2.916, 6.301, 4.345], [8.18, 8.027, 9.269], [8.426, 3.657, 1.197], [0.626, 8.676, 7.16]]}}, "run_times": ["melt and quenches on learned NEPs in LAMMPS, and an anneal on PET-MAD-S 1.6, 6 runs (113 to 120 atoms): 6,832 to 7,355 s each on 4 vCPUs (AMD EPYC).", "r²SCAN+rVV10 relaxation in VASP, 5 runs (113 to 120 atoms): 402 to 1,610 s each on 16 vCPUs (AMD EPYC).", "r²SCAN response to a field in VASP, 3 runs (113 to 119 atoms): 626 to 1,505 s each on 16 vCPUs (AMD EPYC, Intel Xeon).", "r²SCAN+rVV10 force constants in VASP, 3 runs (113 to 119 atoms): 425 to 790 s each on 16 vCPUs (AMD EPYC).", "r²SCAN+rVV10 elastic constants in VASP, 5 runs (113 to 120 atoms): 440 to 927 s each on 16 vCPUs (AMD EPYC, Intel Xeon).", "HSE06 levels in VASP, 3 runs (113 to 119 atoms): 79 to 106 s each on 16 vCPUs (AMD EPYC).", "r²SCAN optical spectrum in VASP, 3 runs (113 to 119 atoms): 290 to 328 s each on 16 vCPUs (AMD EPYC)."]}